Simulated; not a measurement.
{"formula": "SrCuGa3", "space_group": "I4mm", "property": "relaxed structure and formation energy", "method": {"name": "r²SCAN", "program": "dft", "known_error": "On alloys and other crystals with few anions or none in our tests, it missed measured formation enthalpies by 0.05 eV per atom and volumes by 1.5% on average. Its competing phases and elements may have used any of our builds. Put on one zero, their energies agreed within 0.13 meV per atom in nine of ten, but about one magnetic run in fifty ended in another state."}, "notes": ["The hull is built from a list of measured and predicted phases of these elements, in the same method. Most of those were relaxed by a learned potential and then loosely by DFT, which in a few left the potential's cell as it was.", "In our tests the cohesive energies of 22 transition metals missed by 0.4 eV per atom on average, and a compound carries its elements' errors in proportion.", "The states at the Fermi level are averaged over about 0.1 eV.", "A label such as Ga1 counts that element's sites, in the structure's order.", "The formation energy is relative to fcc Sr (ferromagnetic in r²SCAN, unlike the real metal; the moments lower that metal by about 8 meV per Sr atom), fcc Cu and α-Ga.", "Our list of phases has no other structure of this formula, so none was compared."], "structure": {"cell": {"a": 4.254, "c": 10.81}, "sites": [["Sr", "2a", 0, 0, 0], ["Cu", "2a", 0, 0, 0.3776], ["Ga", "2a", 0, 0, 0.6074], ["Ga", "4b", 0, 0.5, 0.256]], "relaxed_in": "r²SCAN", "before_relaxation": {"source": "a guess, made by putting other elements into a known structure and scaling its cell", "space_group": "I4mm", "cell": {"a": 4.233, "c": 11.469}, "sites": [["Sr", "2a", 0, 0, 0], ["Cu", "2a", 0, 0, 0.3843], ["Ga", "2a", 0, 0, 0.6116], ["Ga", "4b", 0, 0.5, 0.25]]}}, "values": {"formation_energy_eV_per_atom": -0.426, "energy_above_hull_meV_per_atom": 6, "cohesive_energy_eV_per_atom": 3.27, "band_gap_eV": 0.0, "states_at_fermi_level_per_eV_per_atom": 0.33, "unenhanced_sommerfeld_coefficient_mJ_per_K2_per_mol_of_atoms": 0.77, "density_g_per_cm3": 6.12, "volume_Å3_per_atom": 19.57, "magnetic_order": "none", "dimensions_of_bonding": 3, "is_polar": true, "nearest_neighbours_Å": {"Cu–Ga": 2.48, "Sr–Ga": 3.22}, "neighbours": {"Sr": "12 Ga (4 at 3.22, 4 at 3.39 and 4 at 3.49 Å) and 4 Cu at 3.29 Å", "Cu": "5 Ga (1 at 2.48 and 4 at 2.50 Å) and 4 Sr at 3.29 Å", "Ga1": "1 Cu at 2.48 Å, 4 Ga at 2.67 Å and 4 Sr at 3.22 Å", "Ga2": "2 Cu at 2.50 Å, 6 Ga (2 at 2.67 and 4 at 3.01 Å) and 4 Sr (2 at 3.39 and 2 at 3.49 Å) [distorted cuboctahedron]"}, "lowest_mixture_of_other_formulas": [{"formula": "SrCu2Ga3", "space_group": "Cmcm", "share_of_atoms": 0.6, "formation_energy_eV_per_atom": -0.37, "structure_is_from": "OQMD"}, {"formula": "SrGa4", "space_group": "I4/mmm", "share_of_atoms": 0.25, "formation_energy_eV_per_atom": -0.479, "structure_is_from": "the Materials Project"}, {"formula": "SrGa2", "space_group": "P6/mmm", "share_of_atoms": 0.15, "formation_energy_eV_per_atom": -0.602, "structure_is_from": "the Materials Project"}], "energy_above_that_mixture_meV_per_atom": 6}, "notes_on_the_results": {"notes": ["DFT reaches this structure both by itself and after a learned potential has taken the relaxation's first steps. No distortion of lower symmetry was looked for, except any that an order of spins or orbitals brings, so the crystal may be unstable against one.", "The relaxed crystal is itself among the listed phases, one from Alexandria.", "No moments survive from a start with parallel spins."]}, "run_times": {"relaxation_and_ground_state": ["The learned potential PET-MAD, first guess at the structure, which DFT may not use (5 atoms): 17 s on 4 vCPUs (AMD EPYC).", "r²SCAN single point, 5 runs (5 atoms): from 6 s (400 k-points, light settings) to 16 s (128 k-points, spin-polarised) on 4 vCPUs (Intel Xeon), summing to 59 s.", "r²SCAN relaxation, 3 runs (5 atoms): from 18 s (147 k-points, 5 steps) to 29 s (400 k-points, 6 steps) on 4 vCPUs (Intel Xeon), summing to 71 s.", "r²SCAN single point with band energies (5 atoms, 512 k-points, bands at 187 k-points): 41 s on 4 vCPUs (Intel Xeon).", "Together these used 13 vCPU-minutes."]}}